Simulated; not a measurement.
{"formula": "MnMoN2", "space_group": "P6_3/mmc", "property": "effective masses", "method": {"name": "r²SCAN without spin–orbit coupling or phonons, as the bare bands' conductivity masses, averaged over each edge's carriers at 300 K", "program": "The DFT code and BoltzTraP2 26.3.1", "known_error": "We have no test on magnets, whose masses depend strongly on the functional."}, "notes": ["A carrier's mass is the harmonic mean over directions.", "The distance to the next band is the least at one k-point, among the states within 0.1 eV of the edge.", "The masses are averaged over magnetic domains.", "The moments are held in their order, which a real crystal may have lost at 300 K. Another order, even of nearly the same energy, can halve or double a heavy mass.", "The magnetic cell is 4 times as large as the crystal's primitive cell. That folds the bands, so the next band can be the same one, brought from another wavevector.", "The remaining notes are on the crystal's structure and ground state.", "r²SCAN can choose the wrong magnetic order, or give one to a crystal that really has none."], "caution": "The crystal's structure or ground state is in some doubt; see the notes after the results.", "values": {"electron_mass_mₑ": 0.75, "electron_masses_by_direction_mₑ": {"in the ab plane": 0.9, "along c": 0.56}, "electron_density_of_states_mass_mₑ": 0.85, "effective_density_of_conduction_states_at_300_K_per_cm3": 2e+19, "distance_to_the_next_conduction_band_of_its_spin_eV": 0.01, "hole_mass_mₑ": 1.3, "hole_masses_by_direction_mₑ": {"in the ab plane": 1.3, "along c": 1.3}, "hole_density_of_states_mass_mₑ": 1.2, "effective_density_of_valence_states_at_300_K_per_cm3": 3.3e+19, "distance_to_the_next_valence_band_of_its_spin_eV": 0.33}, "structure": {"cell": {"a": 2.926, "c": 10.763}, "sites": [["Mn", "2a", 0, 0, 0], ["Mo", "2c", "1/3", "2/3", 0.25], ["N", "4f", "1/3", "2/3", 0.6303]], "relaxed_in": "r²SCAN", "starting_structure": "a calculated one from the Materials Cloud three-dimensional crystals database, as copied in the data set Massive Atomic Diversity"}, "ground_state": {"method": "r²SCAN", "program": "dft", "energy_above_hull_meV_per_atom": 0, "magnetic_order": "antiferromagnetic"}, "notes_on_the_results": {"notes": ["The remaining notes are on the crystal's structure and ground state.", "A non-collinear magnetic order, of which none was calculated, is likely to be lower.", "In its magnetic order, a distortion shifts atoms by up to 0.06 Å, which is averaged out in the structure that is given.", "Without a U, the gap in r²SCAN of a compound with moments on an open d shell can be several times too narrow."]}, "run_times": {"this_property": ["r²SCAN single point with band energies, 6 runs (32 atoms, 192 k-points, spin-polarised): from 28 s (bands at 42 k-points) to 1.7 min (bands at 320 k-points) on 16 vCPUs (AMD EPYC), summing to 6.7 min.", "BoltzTraP2, band interpolation and Boltzmann transport (32 atoms, 18 bands, 638 irreducible k-points): 17 s on 4 vCPUs (Intel Xeon).", "Together these used 1.8 vCPU-hours."]}}